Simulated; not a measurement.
{"material": "amorphous Dy₂Ti₂O₇ on Ge₇Sn", "family": "amorphous insulators on silicon, germanium and other cubic channels", "design": {"channel": "Ge7Sn", "host": "Dy", "guest": "Ti", "share": 0.5, "nitrogen": 0}, "what": "one periodic stack of amorphous Dy₂Ti₂O₇ and Ge₇Sn(001), with two interfaces", "formula": "Dy24Sn12Ti24Ge76O100", "method": "A stack is periodic, with two abrupt interfaces on Ge₇Sn(001), and has no native oxide, interlayer, hydrogen or fixed charge. The insulator has just enough extra anions to take the electrons of the faces' cut bonds. The channel is an unstrained, ordered cell of eight atoms, and not a random alloy. The insulator was melted and quenched between the faces by the learned potential PET-MAD, with every mass set to 25 u, under restraints that keep the channel whole, its back bonds free of anions, the anions apart and the film unpolarised. Then r²SCAN relaxed it for up to about eight steps at one k-point, with the channel's inner planes held, and lined up the two sides by the potentials at their atoms. The insulator's edges are medians over 6 cells of the glass alone, which PET-MAD quenched and r²SCAN relaxed. They are from PBE0 with 1/ε∞ of exact exchange, in one snapshot of PET-MAD's zero-point and 300 K vibrations. The channel's edges are HSE06's at r²SCAN's lattice, with the valence edge raised as spin–orbit coupling raises r²SCAN's. The code is our DFT code, but for the channel's lattice and spin–orbit shift and the glass's ε∞, which are VASP's.", "check_against_measurements": {"summary": "This method failed its check, against internal photoemission from one group on 12 channels and photoemission from seven groups on silicon. Between channels, a change in the insulator's conduction edge over the channel's valence edge was 0.68 eV off (root mean square), where 0.5 was allowed and predicting no change gives 0.70. A change of insulator was 0.69 eV off for electrons, against 0.64, and 0.87 for holes, against 0.92. Without silica, both were about twice as far off as predicting no change. Against internal photoemission, the conduction edges of insulators other than silica lay 0.5 eV too low on silicon, on average, and 0.5 eV too high on germanium. Barriers for holes were 0.7 eV too high on average, and Al₂O₃'s and HfO₂'s on silicon 0.9 to 2.3 eV too high. Nine of the alloy channels weren't compared, SiGe among them. The channel's gap, which the barrier for electrons subtracts, is unchecked, as are the density, the permittivity and the bonds.", "properties": {}}, "known_limit": "Where our DFT code holds a lanthanide's 4f shell in the core, it uses pslibrary's PAW files with an added f projector. That projector was set by agreement with VASP, so a repeat in VASP isn't wholly independent.", "caveats": ["The potential feels no long-range field, and it sets where the ions near the interface end up, and so the interface's dipole. Melting eight pairs again in r²SCAN moved their mean barriers by up to 0.7 eV, and the standard errors leave that out.", "A stack has a gap if r²SCAN gives it over 0.3 eV at its one k-point. The others are averaged in, and the mean is unsound if they are the majority.", "The learned potential treated Dy as Y. DFT has Dy with its 4f shell in the core, so the edges leave out any 4f levels.", "By our own rule, a cell is partly crystallised if its cations' strongest Bragg peak is over half a perfect crystal's. Glassy ones have 0.15 to 0.4 of it, and some lie between.", "The hybrid's gaps of these glasses can miss those of real films by about 2 eV either way. Silica's is 9.9 eV against a measured 8.9 (Afanas'ev and Stesmans, 2000)."], "caution": "Some of these results are doubtful; see the notes after them.", "this_stack": {"electron_barrier_ev": 2.585, "hole_barrier_ev": 2.515, "r2scan_gap_at_one_k_point_ev": 0.361}, "mean_of_all_stacks": {"electron_barrier_ev": 2.353, "hole_barrier_ev": 2.746, "percent_with_a_gap": 90.0}, "partly_crystallised": false, "strongest_bragg_peak_of_the_cations": 0.16, "mean_atom_of_the_channel_faces": {"bonds_to_insulator_anions": 2.0, "bonds_to_insulator_cations": 0.0, "bonds_along_the_face": 0.0, "share_with_under_four_bonds": 0.062}, "largest_force_left_ev_angstrom": 0.303, "quench_ps": 13.8, "structure_from_learned_potential": {"lattice_angstrom": [[11.592, 0.0, 0.0], [0.0, 11.592, 0.0], [0.0, 0.0, 32.499]], "sites_fractional": [["Ge", 0.01, 0.9712, 0.4568], ["Ge", 0.2384, 0.2607, 0.4347], ["Ge", 0.9911, 0.4868, 0.4501], ["Ge", 0.2769, 0.7802, 0.4627], ["Ge", 0.499, 0.9745, 0.4574], ["Ge", 0.7719, 0.293, 0.4512], ["Ge", 0.5275, 0.502, 0.4475], ["Ge", 0.7291, 0.7094, 0.4642], ["Ge", 0.1126, 0.3858, 0.3969], ["Sn", 0.3925, 0.1214, 0.4068], ["Ge", 0.1443, 0.8775, 0.4074], ["Sn", 0.3723, 0.6291, 0.4094], ["Ge", 0.6406, 0.3828, 0.3996], ["Sn", 0.8758, 0.1177, 0.412], ["Ge", 0.6288, 0.8613, 0.4065], ["Sn", 0.8755, 0.6395, 0.4049], ["Ge", 0.995, 0.2452, 0.3578], ["Ge", 0.2539, 0.0014, 0.3586], ["Ge", 0.0141, 0.7619, 0.3593], ["Ge", 0.2492, 0.503, 0.3574], ["Ge", 0.5104, 0.2574, 0.358], ["Ge", 0.7451, 0.995, 0.3607], ["Ge", 0.5006, 0.7532, 0.3588], ["Ge", 0.7556, 0.5065, 0.3556], ["Ge", 0.125, 0.125, 0.3136], ["Ge", 0.375, 0.375, 0.3136], ["Ge", 0.125, 0.625, 0.3136], ["Ge", 0.375, 0.875, 0.3136], ["Ge", 0.625, 0.125, 0.3136], ["Ge", 0.875, 0.375, 0.3136], ["Ge", 0.625, 0.625, 0.3136], ["Ge", 0.875, 0.875, 0.3136], ["Ge", 0.0041, 0.9959, 0.2705], ["Ge", 0.2459, 0.2541, 0.2705], ["Ge", 0.0041, 0.4959, 0.2705], ["Ge", 0.2459, 0.7541, 0.2705], ["Ge", 0.5041, 0.9959, 0.2705], ["Ge", 0.7459, 0.2541, 0.2705], ["Ge", 0.5041, 0.4959, 0.2705], ["Ge", 0.7459, 0.7541, 0.2705], ["Ge", 0.125, 0.375, 0.2244], ["Sn", 0.375, 0.125, 0.2244], ["Ge", 0.125, 0.875, 0.2244], ["Sn", 0.375, 0.625, 0.2244], ["Ge", 0.625, 0.375, 0.2244], ["Sn", 0.875, 0.125, 0.2244], ["Ge", 0.625, 0.875, 0.2244], ["Sn", 0.875, 0.625, 0.2244], ["Ge", 0.0041, 0.2541, 0.1783], ["Ge", 0.2459, 0.9959, 0.1783], ["Ge", 0.0041, 0.7541, 0.1783], ["Ge", 0.2459, 0.4959, 0.1783], ["Ge", 0.5041, 0.2541, 0.1783], ["Ge", 0.7459, 0.9959, 0.1783], ["Ge", 0.5041, 0.7541, 0.1783], ["Ge", 0.7459, 0.4959, 0.1783], ["Ge", 0.125, 0.125, 0.1352], ["Ge", 0.375, 0.375, 0.1352], ["Ge", 0.125, 0.625, 0.1352], ["Ge", 0.375, 0.875, 0.1352], ["Ge", 0.625, 0.125, 0.1352], ["Ge", 0.875, 0.375, 0.1352], ["Ge", 0.625, 0.625, 0.1352], ["Ge", 0.875, 0.875, 0.1352], ["Ge", 0.0027, 0.0023, 0.0904], ["Ge", 0.2454, 0.2522, 0.0907], ["Ge", 0.9981, 0.5052, 0.0938], ["Ge", 0.2411, 0.7561, 0.0916], ["Ge", 0.5068, 0.9982, 0.0914], ["Ge", 0.7436, 0.2546, 0.0867], ["Ge", 0.5134, 0.4912, 0.0911], ["Ge", 0.7459, 0.7558, 0.0889], ["Ge", 0.1176, 0.3844, 0.0511], ["Sn", 0.3881, 0.132, 0.0431], ["Ge", 0.1284, 0.8853, 0.0445], ["Sn", 0.386, 0.6315, 0.0507], ["Ge", 0.6259, 0.3815, 0.0357], ["Sn", 0.8791, 0.1285, 0.0396], ["Ge", 0.6297, 0.8873, 0.0434], ["Sn", 0.8896, 0.6384, 0.042], ["Ge", 0.9897, 0.2944, 0.9994], ["Ge", 0.2783, 0.9746, 0.9998], ["Ge", 0.9917, 0.8004, 0.993], ["Ge", 0.2636, 0.4842, 0.0108], ["Ge", 0.4689, 0.2827, 0.9869], ["Ge", 0.7636, 0.9857, 0.9919], ["Ge", 0.4848, 0.7805, 0.0025], ["Ge", 0.7797, 0.4929, 0.9938], ["Ti", 0.9247, 0.3249, 0.7819], ["O", 0.3464, 0.7233, 0.7983], ["O", 0.3737, 0.8664, 0.9787], ["Ti", 0.903, 0.8972, 0.8219], ["Ti", 0.5705, 0.642, 0.6871], ["Dy", 0.4447, 0.1755, 0.7183], ["O", 0.302, 0.9106, 0.8503], ["Ti", 0.8393, 0.9518, 0.614], ["Dy", 0.1753, 0.8941, 0.9017], ["O", 0.772, 0.2319, 0.5971], ["O", 0.2784, 0.2603, 0.7156], ["Dy", 0.1729, 0.8303, 0.7975], ["O", 0.867, 0.3843, 0.7223], ["O", 0.8594, 0.8697, 0.9768], ["Ti", 0.0548, 0.113, 0.8444], ["O", 0.6281, 0.6956, 0.572], ["Ti", 0.419, 0.4135, 0.5371], ["O", 0.4374, 0.6329, 0.7154], ["Dy", 0.2373, 0.2167, 0.9321], ["O", 0.3176, 0.9387, 0.7663], ["Ti", 0.4391, 0.9257, 0.6555], ["O", 0.624, 0.593, 0.4787], ["Dy", 0.2222, 0.6994, 0.6669], ["Ti", 0.0497, 0.0539, 0.5564], ["O", 0.45, 0.941, 0.5964], ["Dy", 0.6821, 0.1471, 0.5368], ["Dy", 0.7669, 0.1075, 0.8867], ["O", 0.9996, 0.2714, 0.8302], ["O", 0.0318, 0.2107, 0.5543], ["O", 0.722, 0.9516, 0.5685], ["O", 0.2533, 0.4045, 0.9018], ["Ti", 0.1444, 0.5464, 0.7601], ["O", 0.1591, 0.6826, 0.73], ["O", 0.5071, 0.728, 0.8786], ["O", 0.1835, 0.1385, 0.8761], ["Dy", 0.3693, 0.1111, 0.5862], ["O", 0.8274, 0.0588, 0.5058], ["O", 0.0962, 0.2293, 0.6565], ["Dy", 0.0037, 0.7005, 0.5262], ["Ti", 0.6599, 0.1721, 0.6303], ["O", 0.5159, 0.7568, 0.6428], ["O", 0.2392, 0.6925, 0.8875], ["O", 0.7644, 0.325, 0.7926], ["O", 0.2187, 0.0249, 0.9526], ["O", 0.0668, 0.4209, 0.5914], ["O", 0.597, 0.2479, 0.6729], ["Dy", 0.7173, 0.5555, 0.5465], ["O", 0.3946, 0.5388, 0.8446], ["O", 0.5332, 0.4843, 0.5636], ["Ti", 0.1929, 0.5481, 0.9144], ["O", 0.46, 0.405, 0.4825], ["O", 0.1009, 0.6418, 0.8061], ["O", 0.6442, 0.7733, 0.7149], ["O", 0.8268, 0.6528, 0.5026], ["Ti", 0.5852, 0.2146, 0.7992], ["O", 0.0132, 0.8726, 0.7681], ["Ti", 0.7298, 0.673, 0.7566], ["Dy", 0.7183, 0.4421, 0.8485], ["O", 0.1264, 0.0799, 0.7154], ["Dy", 0.9584, 0.3331, 0.8963], ["O", 0.5862, 0.6754, 0.7878], ["Ti", 0.3702, 0.6886, 0.852], ["Ti", 0.273, 0.6504, 0.5599], ["O", 0.0917, 0.4372, 0.7125], ["O", 0.8874, 0.3847, 0.4678], ["O", 0.5186, 0.9159, 0.8024], ["O", 0.791, 0.5799, 0.7986], ["O", 0.4407, 0.2492, 0.9337], ["O", 0.1131, 0.8504, 0.6628], ["Dy", 0.9583, 0.2729, 0.6144], ["O", 0.5768, 0.491, 0.9027], ["O", 0.0818, 0.0188, 0.5017], ["O", 0.3473, 0.069, 0.6518], ["O", 0.9397, 0.8946, 0.5595], ["O", 0.5454, 0.0308, 0.5059], ["O", 0.2761, 0.4835, 0.7694], ["Ti", 0.9462, 0.5, 0.6975], ["O", 0.4117, 0.7194, 0.5523], ["O", 0.3412, 0.2894, 0.5573], ["O", 0.5496, 0.3628, 0.8274], ["O", 0.7799, 0.3059, 0.8876], ["O", 0.5704, 0.5461, 0.6418], ["O", 0.8982, 0.9868, 0.7165], ["Dy", 0.4581, 0.509, 0.7743], ["O", 0.9297, 0.7334, 0.8459], ["O", 0.9056, 0.4493, 0.6449], ["O", 0.9292, 0.8511, 0.4781], ["O", 0.2288, 0.5705, 0.968], ["Dy", 0.4396, 0.3842, 0.8807], ["O", 0.6893, 0.8313, 0.4966], ["O", 0.0448, 0.7791, 0.942], ["O", 0.6537, 0.5438, 0.7239], ["O", 0.3966, 0.872, 0.4806], ["Ti", 0.1298, 0.257, 0.71], ["O", 0.1173, 0.6584, 0.5802], ["O", 0.3279, 0.3558, 0.9895], ["O", 0.6275, 0.1348, 0.8415], ["O", 0.8904, 0.5983, 0.5749], ["Dy", 0.1451, 0.0286, 0.6522], ["O", 0.8764, 0.6362, 0.7231], ["Dy", 0.546, 0.8563, 0.5469], ["Ti", 0.0014, 0.555, 0.6105], ["Dy", 0.4522, 0.8086, 0.7473], ["Dy", 0.9042, 0.664, 0.9086], ["O", 0.0703, 0.2721, 0.9541], ["Dy", 0.6466, 0.8054, 0.8357], ["Ti", 0.6107, 0.6372, 0.9164], ["O", 0.1872, 0.0419, 0.5815], ["O", 0.4358, 0.1447, 0.7912], ["Ti", 0.3864, 0.9966, 0.8099], ["O", 0.7788, 0.8202, 0.7818], ["O", 0.2876, 0.5071, 0.5357], ["Ti", 0.5005, 0.6405, 0.6038], ["O", 0.9088, 0.05, 0.805], ["O", 0.7856, 0.9237, 0.8582], ["O", 0.9667, 0.0576, 0.613], ["O", 0.5219, 0.982, 0.7001], ["O", 0.5557, 0.1571, 0.5891], ["Dy", 0.6838, 0.3495, 0.7229], ["O", 0.7103, 0.0466, 0.9476], ["O", 0.3417, 0.8414, 0.6844], ["Ti", 0.8202, 0.9151, 0.5209], ["O", 0.0352, 0.6226, 0.661], ["O", 0.9506, 0.1324, 0.8899], ["O", 0.1289, 0.059, 0.7969], ["O", 0.6482, 0.1483, 0.7496], ["O", 0.0594, 0.5183, 0.4975], ["O", 0.5128, 0.3392, 0.7487], ["O", 0.0438, 0.528, 0.917], ["O", 0.8565, 0.8382, 0.6463], ["O", 0.2016, 0.7389, 0.5082], ["O", 0.9029, 0.5049, 0.8621], ["O", 0.9991, 0.4668, 0.7832], ["O", 0.5536, 0.7058, 0.9629], ["O", 0.9989, 0.2196, 0.7493], ["O", 0.7298, 0.0384, 0.6502], ["Ti", 0.0143, 0.0447, 0.7545], ["Dy", 0.1452, 0.3646, 0.5348], ["Ti", 0.9433, 0.5937, 0.818], ["O", 0.8826, 0.3862, 0.9748], ["Dy", 0.9711, 0.798, 0.7022], ["O", 0.3296, 0.6193, 0.6134], ["O", 0.0492, 0.9233, 0.8537], ["O", 0.7593, 0.5774, 0.9487], ["Dy", 0.7126, 0.9806, 0.7203], ["O", 0.694, 0.2929, 0.4974], ["O", 0.2007, 0.2573, 0.4845], ["O", 0.7245, 0.6789, 0.8815]]}, "structure_after_r2scan": {"lattice_angstrom": [[11.592, 0.0, 0.0], [0.0, 11.592, 0.0], [0.0, 0.0, 32.499]], "sites_fractional": [["Ge", 0.007, 0.9615, 0.456], ["Ge", 0.2343, 0.2557, 0.434], ["Ge", 0.9923, 0.4735, 0.4492], ["Ge", 0.2733, 0.7715, 0.4613], ["Ge", 0.4968, 0.9642, 0.4546], ["Ge", 0.7688, 0.2845, 0.4498], ["Ge", 0.527, 0.4943, 0.445], ["Ge", 0.7292, 0.7004, 0.4619], ["Ge", 0.1134, 0.38, 0.3948], ["Sn", 0.3929, 0.1189, 0.407], ["Ge", 0.1442, 0.8741, 0.4073], ["Sn", 0.3732, 0.6241, 0.4091], ["Ge", 0.6419, 0.3767, 0.3982], ["Sn", 0.8739, 0.1095, 0.4132], ["Ge", 0.6288, 0.8527, 0.4056], ["Sn", 0.88, 0.6307, 0.4063], ["Ge", 0.9917, 0.2398, 0.3576], ["Ge", 0.2518, 0.0004, 0.3582], ["Ge", 0.0121, 0.7593, 0.3592], ["Ge", 0.2479, 0.5017, 0.3565], ["Ge", 0.5088, 0.2553, 0.357], ["Ge", 0.7415, 0.9917, 0.36], ["Ge", 0.498, 0.7524, 0.3577], ["Ge", 0.7556, 0.505, 0.3552], ["Ge", 0.125, 0.125, 0.3136], ["Ge", 0.375, 0.375, 0.3136], ["Ge", 0.125, 0.625, 0.3136], ["Ge", 0.375, 0.875, 0.3136], ["Ge", 0.625, 0.125, 0.3136], ["Ge", 0.875, 0.375, 0.3136], ["Ge", 0.625, 0.625, 0.3136], ["Ge", 0.875, 0.875, 0.3136], ["Ge", 0.0041, 0.9959, 0.2705], ["Ge", 0.2459, 0.2541, 0.2705], ["Ge", 0.0041, 0.4959, 0.2705], ["Ge", 0.2459, 0.7541, 0.2705], ["Ge", 0.5041, 0.9959, 0.2705], ["Ge", 0.7459, 0.2541, 0.2705], ["Ge", 0.5041, 0.4959, 0.2705], ["Ge", 0.7459, 0.7541, 0.2705], ["Ge", 0.125, 0.375, 0.2244], ["Sn", 0.375, 0.125, 0.2244], ["Ge", 0.125, 0.875, 0.2244], ["Sn", 0.375, 0.625, 0.2244], ["Ge", 0.625, 0.375, 0.2244], ["Sn", 0.875, 0.125, 0.2244], ["Ge", 0.625, 0.875, 0.2244], ["Sn", 0.875, 0.625, 0.2244], ["Ge", 0.0041, 0.2541, 0.1783], ["Ge", 0.2459, 0.9959, 0.1783], ["Ge", 0.0041, 0.7541, 0.1783], ["Ge", 0.2459, 0.4959, 0.1783], ["Ge", 0.5041, 0.2541, 0.1783], ["Ge", 0.7459, 0.9959, 0.1783], ["Ge", 0.5041, 0.7541, 0.1783], ["Ge", 0.7459, 0.4959, 0.1783], ["Ge", 0.125, 0.125, 0.1352], ["Ge", 0.375, 0.375, 0.1352], ["Ge", 0.125, 0.625, 0.1352], ["Ge", 0.375, 0.875, 0.1352], ["Ge", 0.625, 0.125, 0.1352], ["Ge", 0.875, 0.375, 0.1352], ["Ge", 0.625, 0.625, 0.1352], ["Ge", 0.875, 0.875, 0.1352], ["Ge", 0.0042, 0.9993, 0.0905], ["Ge", 0.2448, 0.2511, 0.0912], ["Ge", 0.9995, 0.5031, 0.0933], ["Ge", 0.2431, 0.7511, 0.0922], ["Ge", 0.5085, 0.9953, 0.0919], ["Ge", 0.7428, 0.2527, 0.0873], ["Ge", 0.5121, 0.4908, 0.091], ["Ge", 0.7477, 0.7518, 0.0894], ["Ge", 0.1161, 0.3791, 0.0502], ["Sn", 0.3798, 0.1215, 0.0446], ["Ge", 0.1249, 0.8735, 0.0452], ["Sn", 0.3809, 0.6236, 0.0491], ["Ge", 0.622, 0.3753, 0.0356], ["Sn", 0.8757, 0.1228, 0.0404], ["Ge", 0.6274, 0.8775, 0.0445], ["Sn", 0.8847, 0.6294, 0.0405], ["Ge", 0.9884, 0.2834, 0.9997], ["Ge", 0.2765, 0.9614, 0.0024], ["Ge", 0.989, 0.788, 0.9923], ["Ge", 0.2598, 0.4771, 0.0089], ["Ge", 0.4598, 0.2676, 0.9894], ["Ge", 0.7597, 0.9766, 0.995], ["Ge", 0.4862, 0.7688, 0.0024], ["Ge", 0.7771, 0.4805, 0.9934], ["Ti", 0.9159, 0.2985, 0.7806], ["O", 0.3369, 0.6868, 0.7946], ["O", 0.3766, 0.8601, 0.9807], ["Ti", 0.8928, 0.8731, 0.8213], ["Ti", 0.5633, 0.6265, 0.685], ["Dy", 0.4345, 0.1571, 0.7172], ["O", 0.2792, 0.8838, 0.8487], ["Ti", 0.8315, 0.934, 0.6111], ["Dy", 0.1597, 0.9072, 0.9006], ["O", 0.7663, 0.2154, 0.5957], ["O", 0.2666, 0.2383, 0.7145], ["Dy", 0.1585, 0.7866, 0.7994], ["O", 0.8524, 0.3581, 0.7197], ["O", 0.8595, 0.8652, 0.9801], ["Ti", 0.0375, 0.0924, 0.8422], ["O", 0.618, 0.6883, 0.5698], ["Ti", 0.4129, 0.4022, 0.5338], ["O", 0.4253, 0.6207, 0.7114], ["Dy", 0.2304, 0.1978, 0.9318], ["O", 0.2913, 0.9006, 0.7645], ["Ti", 0.429, 0.9105, 0.6519], ["O", 0.6231, 0.5834, 0.4768], ["Dy", 0.2006, 0.6821, 0.6631], ["Ti", 0.0458, 0.0348, 0.5567], ["O", 0.4439, 0.9311, 0.5933], ["Dy", 0.6754, 0.133, 0.5348], ["Dy", 0.7543, 0.0815, 0.8882], ["O", 0.9918, 0.2512, 0.8301], ["O", 0.0318, 0.1917, 0.5548], ["O", 0.7144, 0.9373, 0.5659], ["O", 0.2489, 0.3737, 0.899], ["Ti", 0.1283, 0.5202, 0.7561], ["O", 0.1457, 0.6588, 0.7278], ["O", 0.4999, 0.7005, 0.8757], ["O", 0.1675, 0.0972, 0.8802], ["Dy", 0.3619, 0.0997, 0.5846], ["O", 0.8187, 0.044, 0.5034], ["O", 0.0908, 0.2031, 0.6546], ["Dy", 0.9987, 0.6869, 0.5253], ["Ti", 0.6515, 0.1607, 0.6285], ["O", 0.5066, 0.7467, 0.6425], ["O", 0.2391, 0.6396, 0.8793], ["O", 0.7589, 0.2994, 0.7918], ["O", 0.2153, 0.0147, 0.9562], ["O", 0.0591, 0.4014, 0.5901], ["O", 0.5914, 0.2289, 0.6738], ["Dy", 0.7084, 0.5485, 0.5443], ["O", 0.4096, 0.5004, 0.8365], ["O", 0.5248, 0.4739, 0.5609], ["Ti", 0.1857, 0.5168, 0.9113], ["O", 0.4509, 0.3993, 0.479], ["O", 0.0866, 0.608, 0.8041], ["O", 0.6384, 0.7543, 0.7139], ["O", 0.8197, 0.6527, 0.5042], ["Ti", 0.5675, 0.165, 0.8016], ["O", 0.0088, 0.8511, 0.767], ["Ti", 0.7134, 0.6527, 0.7576], ["Dy", 0.7063, 0.41, 0.8467], ["O", 0.1179, 0.0566, 0.7144], ["Dy", 0.9452, 0.3098, 0.8965], ["O", 0.5723, 0.6639, 0.7862], ["Ti", 0.3712, 0.6466, 0.847], ["Ti", 0.2651, 0.6375, 0.5581], ["O", 0.075, 0.4133, 0.7101], ["O", 0.8811, 0.3791, 0.4666], ["O", 0.4906, 0.8901, 0.8017], ["O", 0.773, 0.5537, 0.7985], ["O", 0.4368, 0.2312, 0.9363], ["O", 0.0893, 0.8299, 0.6612], ["Dy", 0.9532, 0.2521, 0.6132], ["O", 0.5766, 0.4746, 0.8988], ["O", 0.0769, 0.0026, 0.502], ["O", 0.3455, 0.0608, 0.65], ["O", 0.9311, 0.8783, 0.5587], ["O", 0.5399, 0.022, 0.5034], ["O", 0.2599, 0.4575, 0.7646], ["Ti", 0.9285, 0.4766, 0.6956], ["O", 0.4037, 0.7083, 0.5506], ["O", 0.3323, 0.2752, 0.5522], ["O", 0.5485, 0.3008, 0.8333], ["O", 0.7674, 0.2773, 0.8873], ["O", 0.5644, 0.537, 0.6388], ["O", 0.8861, 0.9642, 0.7175], ["Dy", 0.4405, 0.4956, 0.7668], ["O", 0.924, 0.708, 0.8436], ["O", 0.8944, 0.4276, 0.6422], ["O", 0.9261, 0.84, 0.4761], ["O", 0.2294, 0.5533, 0.9634], ["Dy", 0.4397, 0.36, 0.882], ["O", 0.6813, 0.8226, 0.4931], ["O", 0.0368, 0.7688, 0.9405], ["O", 0.6329, 0.5224, 0.7242], ["O", 0.3947, 0.8616, 0.479], ["Ti", 0.1188, 0.2323, 0.7082], ["O", 0.1103, 0.6423, 0.5799], ["O", 0.3243, 0.3476, 0.9891], ["O", 0.6163, 0.0741, 0.8404], ["O", 0.8822, 0.5796, 0.5731], ["Dy", 0.1455, 0.0023, 0.652], ["O", 0.8614, 0.6117, 0.722], ["Dy", 0.5354, 0.8457, 0.5423], ["Ti", 0.9903, 0.5338, 0.6088], ["Dy", 0.4396, 0.791, 0.7454], ["Dy", 0.9, 0.6458, 0.9077], ["O", 0.064, 0.2549, 0.9536], ["Dy", 0.6315, 0.7968, 0.8352], ["Ti", 0.6072, 0.6234, 0.9149], ["O", 0.1834, 0.0188, 0.5817], ["O", 0.4164, 0.1132, 0.7885], ["Ti", 0.3563, 0.9685, 0.8073], ["O", 0.7694, 0.7941, 0.7834], ["O", 0.2806, 0.4936, 0.5343], ["Ti", 0.4915, 0.6336, 0.602], ["O", 0.9043, 0.0297, 0.8046], ["O", 0.7815, 0.9021, 0.8586], ["O", 0.96, 0.0382, 0.6122], ["O", 0.5039, 0.9558, 0.7005], ["O", 0.5477, 0.148, 0.5874], ["Dy", 0.6698, 0.3244, 0.7268], ["O", 0.7032, 0.0319, 0.9502], ["O", 0.314, 0.8352, 0.6746], ["Ti", 0.8132, 0.8998, 0.5184], ["O", 0.0186, 0.6027, 0.6595], ["O", 0.9378, 0.1114, 0.8895], ["O", 0.1227, 0.0469, 0.797], ["O", 0.6325, 0.1214, 0.749], ["O", 0.055, 0.5054, 0.4977], ["O", 0.4962, 0.319, 0.7499], ["O", 0.0347, 0.5045, 0.9154], ["O", 0.8368, 0.8239, 0.6461], ["O", 0.1957, 0.7271, 0.5063], ["O", 0.8874, 0.4799, 0.8616], ["O", 0.9814, 0.4426, 0.7807], ["O", 0.5512, 0.6958, 0.9613], ["O", 0.9886, 0.1949, 0.7475], ["O", 0.7173, 0.0239, 0.6472], ["Ti", 0.0084, 0.0188, 0.754], ["Dy", 0.1415, 0.3483, 0.5335], ["Ti", 0.9271, 0.5663, 0.8167], ["O", 0.8781, 0.3713, 0.9751], ["Dy", 0.953, 0.7771, 0.7017], ["O", 0.3224, 0.61, 0.6118], ["O", 0.0341, 0.9022, 0.8521], ["O", 0.7559, 0.5595, 0.9473], ["Dy", 0.6999, 0.9619, 0.7137], ["O", 0.689, 0.2791, 0.4957], ["O", 0.1668, 0.2413, 0.4798], ["O", 0.7192, 0.6805, 0.8837]]}, "definitions": "The barrier for holes is the channel's valence edge less the insulator's, and that for electrons is the insulator's conduction edge less the channel's. By our own rule, the glass's valence edge passes over one filled level for every 20 anions, which in oxides usually puts it 0.2 to 0.7 eV under the highest, and with nitrogen can put it further. Its conduction edge passes over up to as many empty levels that are spread over fewer than ten atoms.", "notes_on_the_results": {"caveats": ["The channel has next to no gap in this calculation, and any that the real one has would lower the barrier for electrons."]}, "run_times": ["r²SCAN and HSE06 on the channel's crystal in our DFT code (8 atoms): 55 s on 16 vCPUs (Intel Xeon).", "melt, quench and vibrations of the glass with PET-MAD, 6 runs (99 atoms): 981 to 2,025 s each on 4 vCPUs (AMD EPYC, Intel Xeon).", "r²SCAN relaxation of the glass in our DFT code, 6 runs (99 atoms): 337 to 877 s each on 16 vCPUs (Intel Xeon).", "levels of the glass in our DFT code, once with HSE06 and twice with dielectric-dependent PBE0, 6 runs (99 atoms): 221 to 530 s each on 16 vCPUs (AMD EPYC, Intel Xeon).", "melt and quench of the insulator on the channel with PET-MAD, 10 runs (236 atoms): 574 to 1,165 s each on 16 vCPUs (AMD EPYC, Intel Xeon).", "r²SCAN relaxation of the stack in our DFT code, 10 runs (236 atoms): 508 to 1,145 s each on 16 vCPUs (Intel Xeon)."]}